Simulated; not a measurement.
{"formula": "BaSrCaMoO6", "space_group": "F-43m", "property": "Bader charges", "method": {"name": "r²SCAN, with Bader's analysis of the density", "program": "our DFT code", "known_error": "In our tests on over 100 crystals, our DFT code's and VASP's mean charges of an element differed by 0.01 e in the median, and by about 0.3 e at most, in perchlorates, where our DFT code's match a calculation with all the electrons."}, "notes": ["A Bader charge is not an oxidation state: in a salt it's usually smaller, and in an alloy it also counts how the atoms share the space.", "Our own script averages the atoms' charges, and gives any maximum of the density on a bond between two like atoms of a non-metal or metalloid to those atoms.", "The remaining notes are on the crystal's structure and ground state.", "The gap in r²SCAN is typically 20 to 30% too narrow, by our tests."], "structure": {"cell": {"a": 8.322}, "sites": [["Ba", "4a", 0, 0, 0], ["Sr", "4b", 0.5, 0.5, 0.5], ["Ca", "4c", 0.25, 0.25, 0.25], ["Mo", "4d", 0.75, 0.75, 0.75], ["O", "24g", 0.5201, 0.25, 0.25]], "relaxed_in": "r²SCAN", "starting_structure": "a calculated one from the Materials Project"}, "values": {"mean_charges_e": {"Ba": 1.6, "Sr": 1.67, "Ca": 1.55, "Mo": 2.9, "O": -1.29}, "mean_basin_volumes_Å3": {"Ba": 22.7, "Sr": 18.1, "Ca": 10.5, "Mo": 8.2, "O": 14.1}}, "ground_state": {"method": "r²SCAN", "program": "our DFT code", "energy_above_hull_meV_per_atom": 37, "magnetic_order": "none"}, "run_times": {"this_property": ["Our DFT code, r²SCAN single point with Bader charges (10 atoms, 7×7×7 k-mesh): 12 s on 4 vCPUs (AMD EPYC)."]}}